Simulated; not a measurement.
{"formula": "Ca3Ga4O9", "space_group": "Cmm2", "property": "Seebeck coefficient against doping and temperature", "of": {"carriers": "electrons"}, "method": {"name": "Boltzmann equation at a constant relaxation time, on r²SCAN's bands with spin–orbit coupling", "program": "The DFT code and BoltzTraP2 26.3.1", "known_error": "In our only tests with gaps over 1 eV in r²SCAN, on three oxides and TiCoSb, whose gaps reach 2.2 eV, it fell short of all 14 measured coefficients, typically by a third. Our checks add no k-points between the lines that a note describes, so a value can occasionally be off by several times what they show, above all where many bands cross near an edge, as in a supercell."}, "notes": ["Each mass is that of one parabolic band with as many electrons and the same conductivity or Seebeck coefficient.", "The values without an axis are for grains of all orientations side by side.", "While one sign of carrier conducts, the coefficient depends on how the relaxation time changes with energy, and not on its length. The second set of values has scattering in proportion to the density of states, which in doped crystals missed measurements by more, nearly always falling short, and sometimes had the wrong sign.", "The highest power factor is sought among the dopings of 10¹⁷ to 10²¹ per cm³ that give the coefficient the carriers' own sign, and leave the Fermi level within 0.5 eV of the gap.", "Doping only moves the Fermi level in the static crystal's bands, which is crude at 10²¹ per cm³. Phonon drag and polarons are left out, and whether the crystal can be so doped or so heated isn't calculated.", "The remaining notes are on the crystal's structure and ground state.", "The gap in r²SCAN is typically 20 to 30% too narrow, by our tests."], "caution": "Some of these results are doubtful; see the notes after them.", "structure": {"cell": {"a": 14.346, "b": 16.776, "c": 5.309}, "sites": [["Ca", "2a", 0, 0, 0], ["Ca", "4d", 0.2401, 0, 0.0519], ["Ca", "4e", 0, 0.4022, 0.0957], ["Ca", "8f", 0.1295, 0.2097, 0.0381], ["Ga", "4d", 0.3878, 0, 0.6121], ["Ga", "4e", 0, 0.2624, 0.532], ["Ga", "8f", 0.1088, 0.0941, 0.5148], ["Ga", "8f", 0.2005, 0.3346, 0.5649], ["O", "2b", 0, 0.5, 0.7802], ["O", "4c", 0.25, 0.25, 0.761], ["O", "4d", 0.1021, 0, 0.343], ["O", "4d", 0.3914, 0, 0.2728], ["O", "4e", 0, 0.1543, 0.4038], ["O", "4e", 0, 0.2718, 0.869], ["O", "8f", 0.1006, 0.3048, 0.3645], ["O", "8f", 0.1133, 0.0899, 0.8505], ["O", "8f", 0.1697, 0.4149, 0.7782], ["O", "8f", 0.207, 0.1393, 0.3412]], "relaxed_in": "r²SCAN", "starting_structure": "a measured one from the Crystallography Open Database"}, "values": {"net_doping_per_cm3": [1e+18, 1e+19, 1e+20, 1e+21], "seebeck_coefficient_microvolt_per_K": {"300 K": [-369, -182, -54, null], "600 K": [-460, -265, -101, null], "900 K": [-513, -317, -139, null]}, "seebeck_coefficient_with_scattering_by_density_of_states_microvolt_per_K": {"300 K": [-324, -142, -32, null], "600 K": [-411, -218, -65, null], "900 K": [-462, -266, -95, null]}, "seebeck_coefficient_by_axis_microvolt_per_K": {"a": {"300 K": [-369, -182, -54, null], "600 K": [-460, -266, -102, null], "900 K": [-513, -317, -138, null]}, "b": {"300 K": [-369, -182, -54, null], "600 K": [-459, -265, -101, null], "900 K": [-512, -316, -138, null]}, "c": {"300 K": [-369, -182, -54, null], "600 K": [-460, -265, -101, null], "900 K": [-514, -318, -140, null]}}, "conductivity_over_relaxation_time_1e18_per_ohm_m_s": {"300 K": [0.072, 0.72, 6.6, null], "600 K": [0.07, 0.69, 6.5, null], "900 K": [0.067, 0.67, 6.3, null]}, "conductivity_over_relaxation_time_by_axis_1e18_per_ohm_m_s": {"a": {"300 K": [0.075, 0.74, 6.9, null], "600 K": [0.072, 0.72, 6.8, null], "900 K": [0.07, 0.69, 6.6, null]}, "b": {"300 K": [0.073, 0.72, 6.7, null], "600 K": [0.07, 0.69, 6.5, null], "900 K": [0.067, 0.67, 6.3, null]}, "c": {"300 K": [0.069, 0.69, 6.3, null], "600 K": [0.067, 0.66, 6.2, null], "900 K": [0.064, 0.64, 6.0, null]}}, "fermi_level_above_the_conduction_band_bottom_eV": {"300 K": [-0.04, 0.03, 0.19, null], "600 K": [-0.15, -0.02, 0.18, null], "900 K": [-0.27, -0.08, 0.16, null]}, "conductivity_mass_in_electron_masses": {"300 K": [0.39, 0.39, 0.42, null], "600 K": [0.4, 0.41, 0.43, null], "900 K": [0.42, 0.42, 0.45, null]}, "seebeck_mass_in_electron_masses": {"300 K": [0.38, 0.38, 0.39, null], "600 K": [0.38, 0.39, 0.39, null], "900 K": [0.39, 0.39, 0.39, null]}, "highest_power_factor_over_relaxation_time_1e10_W_per_m_K2_s": {"300 K": 2.5, "600 K": 7.0, "900 K": 12}, "doping_at_that_power_factor_per_cm3": {"300 K": 2e+19, "600 K": 6e+19, "900 K": 1e+20}, "seebeck_coefficient_at_that_power_factor_microvolt_per_K": {"300 K": -134, "600 K": -134, "900 K": -141}, "gap_of_these_bands_eV": 3.37}, "ground_state": {"method": "r²SCAN", "program": "dft", "energy_above_hull_meV_per_atom": 0, "magnetic_order": "none"}, "notes_on_the_results": {"notes": ["The bands have a gap of 3.37 eV, against a gap of 3.37 eV without spin–orbit coupling.", "Within 0.3 eV of their bottom, the conduction bands have minima at Γ (one valley).", "The sums count the calculated bands' states within 1.2 eV of the band edges, with BoltzTraP2's limit on the Fermi function's argument (fd._FD_XMAX) set to 60. For the second set, our script finds the mean squared velocity at each energy in bins of 0.005 meV, on up to eight randomly shifted k-meshes.", "BoltzTraP2 interpolated the bands from 239 k-points that symmetry leaves distinct, and misses further points near the edges by about 1 meV. The crystal's lattice planes lie up to 10.9 Å apart, so each k-point near a band edge was put on a line of 12 across the zone, at right angles to those planes. As a check, the sums were repeated with lines of half as many, with other random shifts. That changes the given tables of Seebeck coefficients and conductivities by 1% or less, with a coefficient's size taken as at least 86 μV/K and at most 500.", "A null Seebeck coefficient at one doping is where the Fermi level would lie over 0.5 eV beyond the gap, which wasn't calculated."]}, "run_times": {"this_property": ["r²SCAN+SOC single point with band energies, 3 runs (48 atoms, 16 k-points): from 1.8 min (bands at 20 k-points) to 3.9 min (bands at 59 k-points) on 16 vCPUs (AMD EPYC), summing to 8.1 min.", "r²SCAN+SOC single point with band energies, 2 runs (48 atoms, 16 k-points): 12 min (bands at 84 k-points) and 18 min (bands at 83 k-points) on 16 vCPUs (Intel Xeon).", "BoltzTraP2, band interpolation and Boltzmann transport, 2 runs (48 atoms, 54 bands): 45 s (239 irreducible k-points) and 45 s (170 irreducible k-points) on 4 vCPUs (Intel Xeon).", "BoltzTraP2, band interpolation and search for valleys (48 atoms, 54 bands, 78 irreducible k-points): 2 s on 4 vCPUs (Intel Xeon).", "Together these used 10 vCPU-hours."]}}